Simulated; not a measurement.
{"formula": "Zn2SiO4", "space_group": "R-3", "property": "relaxed structure and ground state", "method": {"name": "MS2", "program": "VASP 6.6.1", "in_general": "The crystal is relaxed with density functional theory in VASP, a plane-wave PAW code, using MS2, a meta-GGA functional, with spin. DFT starts from a learned potential's guess (PET-MAD or PET-OMat) where that lies near the starting structure, and from the starting structure too where the guess goes far. A few collinear magnetic orders are tried wherever a moment survives, and the relaxation keeps the starting symmetry unless such an order lowers it. All this is at 0 K, for perfectly ordered crystals, without zero-point energy, spin–orbit coupling, a Hubbard U or long-range dispersion forces. VASP gives the energies, forces and stresses, and our own optimiser moves the atoms and the cell, with the stress corrected for the finite cutoff. In our tests, runs on one structure settled in states up to 0.17 eV per atom apart, and volumes were up to 8% too small."}, "values": {"volume_Å3_per_atom": 12.39, "density_g_per_cm3": 4.27, "formation_energy_eV_per_atom": -2.041, "band_gap_eV": 3.09, "least_direct_gap_eV": 3.09, "magnetic_order": "none"}, "structure": {"cell": {"a": 13.943, "c": 9.276}, "sites": [["Zn", "18f", 0.0164, 0.2092, 0.0843], ["Zn", "18f", 0.0221, 0.2141, 0.4184], ["Si", "18f", 0.015, 0.2111, 0.7503], ["O", "18f", 0.0032, 0.3219, 0.7481], ["O", "18f", 0.0768, 0.2057, 0.8967], ["O", "18f", 0.0814, 0.207, 0.6066], ["O", "18f", 0.1048, 0.2161, 0.2496]], "relaxed_in": "MS2", "starting_structure": "a measured one from the Crystallography Open Database", "before_relaxation": {"space_group": "R-3", "cell": {"a": 13.948, "c": 9.315}, "sites": [["Zn", "18f", 0.0174, 0.2091, 0.0846], ["Zn", "18f", 0.0231, 0.215, 0.4186], ["Si", "18f", 0.0161, 0.2116, 0.7506], ["O", "18f", 0.0042, 0.322, 0.751], ["O", "18f", 0.0773, 0.2056, 0.8964], ["O", "18f", 0.0836, 0.2092, 0.6074], ["O", "18f", 0.106, 0.2164, 0.2505]]}}, "measured": ["Measured at an unlisted temperature: a = 13.948 Å and c = 9.315 Å (Klaska et al., Acta Crystallographica B, 1978; COD 9007627). The relaxed volume is 0.5% smaller. In the measured cell, the relaxed fractional coordinates put every atom within 0.04 Å of its measured place."], "notes_on_the_results": {"notes": ["Relaxed Zn₂SiO₄: space group R-3, 42 atoms in the primitive cell, 12.39 Å³ per atom, 4.27 g/cm³", "Neighbours: Zn1 and Zn2 have 4 O at 1.94 to 1.98 Å [ZnO₄ tetrahedron, angles 104 to 117°]. Si has 4 O (2 at 1.63 and 2 at 1.64 Å) [SiO₄ tetrahedron]. O1, O2, O3 and O4 have 1 Si at 1.63 to 1.64 Å and 2 Zn at 1.94 to 1.98 Å. The shortest Zn–Si distance is 3.08 Å and Zn–Zn 3.10 Å.", "Formation energy: −2.041 eV per atom, from hcp Zn (space group P6_3/mmc), Si (space group Fd-3m) and O₂ molecules.", "Magnetism: no moments survive from a start with parallel spins.", "Band gap (MS2): 3.09 eV, direct, at Γ."]}, "run_times": {"this_calculation": ["The learned potential PET-MAD, first guess at the structure, which DFT may not use (42 atoms): 16 s on 4 vCPUs (AMD EPYC).", "VASP, MS2 single point, 2 runs (42 atoms): 8.1 min (3×3×3 k-mesh, spin-polarised, light settings) and 14 min (54 k-points) on 16 vCPUs (Intel Xeon).", "The learned potential PET-OMat, finite-difference Hessian to precondition DFT's relaxation (42 atoms): 13 s on 4 vCPUs (AMD EPYC).", "VASP, MS2 relaxation (42 atoms, 3×3×3 k-mesh, 3 steps): 16 min on 16 vCPUs (Intel Xeon).", "VASP, MS2 single point with band energies (42 atoms, 3×3×3 k-mesh, bands at 50 k-points): 35 min on 16 vCPUs (Intel Xeon).", "Together these used 20 vCPU-hours."]}}